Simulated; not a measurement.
{"step": "AlH(CH3)2* → AlH(CH3)* + CH3*", "covered_by": "Al*, 19 in the cell, or 16.4 a nm²", "face": "Al₃Sc(111)", "about": "Part of a network of reactions for the thermal atomic layer deposition of Al3Sc on itself. The slab was cut from the crystal at rev-vdW-DF2's lattice (a = 4.094 Å), and is 7.3 Å thick, with its lowest 50% of atoms held and Al and Sc outermost. In rev-vdW-DF2 it had the lowest surface energy of 9 endings of 5 low-index faces that aren't polar, each in its smallest cell, at chemical potentials midway between those of the film's equilibria with its two neighbouring solids. In rev-vdW-DF2's tests of this slab with Cl, CO and an adatom, a finer k-mesh than the energies' moved an energy of adsorption by up to 0.03 eV (2.3%), a wider cell (where the site was the same) by 0.04 eV (2.8%), and more held layers by 0.11 eV (7.6%), where the percentages are of those energies' mean size.", "method": "Plane-wave PAW DFT in our DFT code. rev-vdW-DF2 made the structures and vibrations, from starts that learned potentials proposed, and r²SCAN+rVV10, optB88-vdW and RPBE are single points on those structures. optB88-vdW is close kin to rev-vdW-DF2, so their agreement shows little. RPBE has no dispersion, so it binds large fragments too weakly, to the slab and to each other. A star marks what is adsorbed. Energies are electronic, with no zero-point energy unless they say so. PET-MAD ran with D3 dispersion. The slab is Al48Sc16, with its lowest 32 atoms held, in a cell of 1.16 nm² by 27.5 Å, with a dipole correction. Its k-mesh is 2×2 shifted for structures and 3×3 shifted for energies, which are extrapolated from a Gaussian smearing of 0.2 eV. Each energy had a search for lower electronic states. rev-vdW-DF2's also tested for a magnet, and the other methods have spin only where it found one. In a bond or a structure the slab's atoms are marked (s) and the layer's (l), and z is from the slab's highest atom under the layer alone. Atoms count as bonded within 1.22 times the sum of their covalent radii plus 0.1 Å, and hollows of different stacking aren't told apart. Wavenumbers are with the slab held still, so by the reduced mass the stretch of a bond to one of its atoms is too low, by up to about half where that atom is much the lighter. The layer is held still too, so the stretch of a heavy atom's bond to one of its light atoms can be several times too low. The layer serves as the surface. Its atoms stay near their places in the lowest arrangement found in which all touch the slab, and none of the slab's moves by over about 1.8 Å. Each energy is taken against that layer alone. Whatever the equation names is added to the whole layer. Whether such a layer would form, or last at a process's temperature, isn't tested here. Each reactant and product is at its lowest found, in a cell of its own with the whole layer.", "the_layer_alone_in_rev-vdW-DF2": {"copies_by_their_bonds": {"Al to 2 Al and 1 Sc": 5, "Al to 1 Al": 5, "Al to 1 Al and 1 Sc": 4, "Al to 1 Sc": 2, "Al to 3 Al": 2, "Al to 2 Al": 1}, "contacts_of_bonding_length_between_copies": {"Al–Al": 57}}, "search": "The learned potential PET-MAD began 18 scans and 40 guesses with the bonds half made, and refined the lowest. DFT tried 3 of its lowest paths, and a lower one may exist. Moves between sites are taken to be faster than the step.", "known_errors": ["Against 15 barriers of small molecules on Ru, Rh, Ir and NiAl, derived from measurements (three are those of functionals that match molecular beams, one of them RPBE), the mean absolute error was 0.41 eV (46% of the mean size) in rev-vdW-DF2, 0.50 (55%) in r²SCAN+rVV10, 0.35 (39%) in optB88-vdW and 0.16 (18%) in RPBE. On average rev-vdW-DF2 put the 7 from the gas 0.56 eV (77%) too low, the 5 splittings on the surface 0.29 eV (31%) too low and the 3 recombinations 0.28 eV (22%) too high. In rev-vdW-DF2, 29 differences between them of over 0.2 eV (0.87 on average) were 58% off, and 86% had the right sign. So rev-vdW-DF2 missed our pass mark (0.2 eV and 25%, with differences under 50% off and 85% right in sign). RPBE met it. Trends between faces are barely tested. No measured case had a halogen, a precursor or a large ligand, or was on Mo or a silicide.", "In all 26 whole reactions that were checked against tabulated enthalpies (of metal halides, carbonyls and RuO₄), all four methods put the way from the gaseous precursor to the film too far uphill, by a mean 1.6 to 1.9 eV a molecule (47% to 57% of the mean size). Their spread doesn't show this error, and how it's shared among the steps is unknown.", "That check is of clean faces. Among spectators only two values were checked, water's binding among O on Ru and CO's barrier to burning among O on Rh (with 0.44 of a layer, against the measured 0.5), and the mean absolute error was 0.18 eV (20% of the mean size) in rev-vdW-DF2, 0.33 (37%) in r²SCAN+rVV10, 0.18 (21%) in optB88-vdW and 0.27 (30%) in RPBE. These are too few for a pass.", "A lower arrangement may exist. A fragment that is no step's reactant has seldom had such a start.", "Of 161 random states and tops on covered faces, a search twice as long from another seed found one lower by over 0.1 eV for 29 (18%), by 1.12 eV at most, and only a higher one for 25. It found one for 1 of the 2 that had none.", "In 14 random cases with no spin in the narrower cells, VASP's r²SCAN+rVV10 gave the saddles' heights over their two ends within 0.008 eV of this program's on average (1.0% of their mean size), and 0.04 eV at worst."], "outcome": "The top is a saddle that was converged on DFT's forces, with a negative curvature along its mode. DFT relaxations from its two sides gave the structures before and after it. Those could stop at 0.05 eV/Å, so either may be a shelf and no true minimum.", "top_above_the_reactants_eV": {"covered": {"rev-vdW-DF2": 0.46, "r²SCAN+rVV10": 0.4, "optB88-vdW": 0.56, "RPBE": 0.61, "range": "0.21 eV, 41% of their mean size (0.16 eV without RPBE)"}, "clean": {"rev-vdW-DF2": 0.45, "r²SCAN+rVV10": 0.53, "optB88-vdW": 0.42, "RPBE": 0.44}}, "top_above_the_free_molecule_eV": {"covered": {"rev-vdW-DF2": -1.08, "r²SCAN+rVV10": -1.21, "optB88-vdW": -1.07, "RPBE": -0.48, "range": "0.73 eV, 76% of their mean size (0.14 eV without RPBE)", "signs": "agree"}, "clean": {"rev-vdW-DF2": -1.17, "r²SCAN+rVV10": -1.28, "optB88-vdW": -1.17, "RPBE": -0.45}}, "top_above_the_products_eV": {"covered": {"rev-vdW-DF2": 0.69, "r²SCAN+rVV10": 0.16, "optB88-vdW": 0.92, "RPBE": 0.59, "range": "0.76 eV, 129% of their mean size (0.76 eV without RPBE)"}, "clean": {"rev-vdW-DF2": 0.65, "r²SCAN+rVV10": 0.71, "optB88-vdW": 0.62, "RPBE": 0.59}}, "reaction_energy_eV": {"covered": {"rev-vdW-DF2": -0.23, "r²SCAN+rVV10": 0.24, "optB88-vdW": -0.36, "RPBE": 0.02, "range": "0.60 eV, 282% of their mean size (0.60 eV without RPBE)", "signs": "differ"}, "clean": {"rev-vdW-DF2": -0.2, "r²SCAN+rVV10": -0.18, "optB88-vdW": -0.2, "RPBE": -0.15}}, "rise_of_the_top_from_the_clean_face_eV": {"rev-vdW-DF2": 0.09, "r²SCAN+rVV10": 0.07, "optB88-vdW": 0.1, "RPBE": -0.03, "range": "0.13 eV, of values near zero (0.03 eV without RPBE)", "signs": "too near zero to tell"}, "rates": {"about": "By transition-state theory, at kT/h over the highest in free energy of the top and the two sides, with no tunnelling, diffusion or count of equivalent paths. Where two fragments meet, a constant is per site, and is to be multiplied by both coverages. The adsorbate's atoms vibrate harmonically on a rigid slab, with imaginary modes and those under 50 cm⁻¹ raised to that, which understates the entropy of what is loosely bound. They leave out the layer's own vibrations and the entropy of its arrangements.", "°C": [200, 300, 400], "forward": {"rev-vdW-DF2_zero_point_change_to_the_top_eV": -0.02, "rev-vdW-DF2_prefactor_over_the_top_at_300_°C_per_s": "9.5e+11", "log10_rate_constant_per_s": {"rev-vdW-DF2": [7.3, 8.1, 8.7], "r²SCAN+rVV10": [7.9, 8.7, 9.2], "optB88-vdW": [6.3, 7.3, 8.0], "RPBE": [5.7, 6.8, 7.5], "range": [2.2, 1.9, 1.7], "range_without_RPBE": [1.6, 1.4, 1.2]}}, "backward": {"rev-vdW-DF2_zero_point_change_to_the_top_eV": 0.0, "rev-vdW-DF2_prefactor_over_the_top_at_300_°C_per_s": "8.8e+11", "log10_rate_constant_per_s": {"rev-vdW-DF2": [4.6, 5.9, 6.8], "r²SCAN+rVV10": [10.2, 10.5, 10.7], "optB88-vdW": [2.2, 3.9, 5.1], "RPBE": [5.7, 6.8, 7.5], "range": [8.0, 6.6, 5.6], "range_without_RPBE": [8.0, 6.6, 5.6]}}, "from_the_gas": {"about": "Of an ideal gas that is trapped at every collision, and then either leaves or takes this step, on 15 sites a nm².", "collisions_per_site_and_s_at_10_Pa": [11000.0, 9600.0, 8900.0], "log10_chance_per_collision": {"rev-vdW-DF2": [0.0, 0.0, 0.0], "r²SCAN+rVV10": [0.0, 0.0, 0.0], "optB88-vdW": [0.0, 0.0, 0.0], "RPBE": [-0.8, -1.4, -1.9], "range": [0.8, 1.4, 1.9], "range_without_RPBE": [0.0, 0.0, 0.0]}}}, "in_rev-vdW-DF2": {"apart": {"AlH(CH3)2*": "Al to 2 Al; H to 1 Al", "AlH(CH3)*": "Al to 3 Al; H to 1 Al", "CH3*": "C to 1 Al"}, "along_the_path": {"before": {"eV_against_the_top_on_the_structures_mesh": -0.12, "parting_Al1–C6_Å": 2.12, "bonded": "Al to 3 Al; C to 1 Al; H to 1 Al"}, "top": {"eV_against_the_top_on_the_structures_mesh": 0.0, "parting_Al1–C6_Å": 2.65, "bonded": "Al to 3 Al; C to 1 Al; H to 1 Al"}, "after": {"eV_against_the_top_on_the_structures_mesh": -0.37, "parting_Al1–C6_Å": 4.34, "bonded": "Al to 5 Al; C to 1 Al; H to 1 Al"}}, "at_the_top": {"bonds_to_the_slab_Å": {"Al1–Al(l)": [2.57, 2.69, 2.87], "C6–Al(l)": [2.05], "H10–Al(l)": [1.82]}, "own_bonds_Å": {"Al1–C2": 1.96, "Al1–H10": 1.73}, "bader_charge_e": "not given, as its basins were doubtful", "work_function_eV": {"the_layer_alone": 4.21, "with_it": 3.93}, "wavenumbers_cm-1": "117i 65 82 92 112 144 162 176 221 420 539 547 627 641 644 654 1107 1165 1174 1305 1385 1394 1395 1408 2898 2939 2950 3006 3017 3023", "structure_Å": "Al1 0.00 0.00 4.62; C2 -0.59 0.99 6.21; H3 -0.29 2.04 6.14; H4 -0.16 0.56 7.13; H5 -1.68 0.95 6.29; C6 2.54 -0.08 5.36; H7 3.58 -0.40 5.55; H8 2.47 0.97 5.71; H9 1.94 -0.72 6.03; H10 -0.09 -1.72 4.76; Al(l) 0.29 -2.16 3.04; Al(l) 0.24 0.51 2.12; Al(l) 2.54 -0.34 3.33"}}, "doubts": ["Some of these results are doubtful; see the notes after them."], "notes_on_the_results": {"doubts": ["AlH(CH3)2* moves distant atoms of the slab or the layer by up to 1.35 Å, so its energy may include a change of the face itself.", "In rev-vdW-DF2 4 of 5 starts of AlH(CH3)2* didn't stay as they were. The lowest of those became Al(CH3)* + CH3* + H*, 0.49 eV below the given state, which may be short-lived.", "In rev-vdW-DF2 1 of 6 starts of AlH(CH3)2* on the clean face didn't stay as they were. The lowest of those became Al(CH3)2* + H*, 0.02 eV below the given state, which may be short-lived.", "AlH(CH3)* moves distant atoms of the slab or the layer by up to 1.3 Å, so its energy may include a change of the face itself.", "In rev-vdW-DF2 1 of 5 starts of AlH(CH3)* didn't stay as they were. The lowest of those moved an atom of the surface by 1.6 Å, 0.16 eV above the given state.", "In rev-vdW-DF2 1 of 5 starts of AlH(CH3)* on the clean face didn't stay as they were. The lowest of those became Al(CH3)* + H*, 0.14 eV above the given state, which may be short-lived.", "CH3* moves distant atoms of the slab or the layer by up to 1.17 Å, so its energy may include a change of the face itself.", "The top moves distant atoms of the slab or the layer by up to 0.96 Å, so its energy may include a change of the face itself.", "The top is taken against the reactant's rearranged layer too."]}, "run_times": ["a search for a fragment's layers with the learned potential PET-MAD (84 atoms): 1,716 s on 16 vCPUs (AMD EPYC).", "anneals by molecular dynamics, and relaxations with a learned potential, and not DFT (83 atoms): 96 s on one shared H100.", "relaxations with a learned potential, and not DFT (83 atoms): 1 s on one shared H100.", "rev-vdW-DF2 relaxation of a slab in our DFT code, 5 runs (83 atoms): 60 to 109 s each on 16 vCPUs (AMD EPYC, Intel Xeon).", "rev-vdW-DF2 single point on a slab in our DFT code, with a search for lower electronic states, 6 runs (83 to 93 atoms): 17 to 618 s each on 16 vCPUs (AMD EPYC, Intel Xeon).", "a search for a fragment's poses with the learned potential PET-MAD (93 atoms): 1,502 s on 16 vCPUs (Intel Xeon).", "a search for a step's saddles with the learned potential PET-MAD (93 atoms): 1,608 s on 16 vCPUs (Intel Xeon).", "rev-vdW-DF2 search for a saddle and its ends in our DFT code, with the learned potential PET-MAD choosing the steps (93 atoms): 1,023 s on 16 vCPUs (Intel Xeon).", "r²SCAN+rVV10 single point on a slab in our DFT code, with a search for lower electronic states, 3 runs (83 to 93 atoms): 122 to 183 s each on 16 vCPUs (AMD EPYC, Intel Xeon).", "optB88-vdW single point on a slab in our DFT code, with a search for lower electronic states, 3 runs (83 to 93 atoms): 40 to 97 s each on 16 vCPUs (AMD EPYC, Intel Xeon).", "RPBE single point on a slab in our DFT code, with a search for lower electronic states, 3 runs (83 to 93 atoms): 32 to 83 s each on 16 vCPUs (AMD EPYC, Intel Xeon).", "rev-vdW-DF2 force constants of an adsorbate by finite differences in our DFT code, 2 runs (93 atoms): 357 to 396 s each on 16 vCPUs (AMD EPYC, Intel Xeon)."]}